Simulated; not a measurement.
{"formula": "TaNbNiP", "space_group": "P2_1/m", "property": "Bader charges", "method": {"name": "r²SCAN, with Bader's analysis of the density", "program": "our DFT code", "known_error": "In our tests on over 100 crystals, our DFT code's and VASP's mean charges of an element differed by 0.01 e in the median, and by about 0.3 e at most, in perchlorates, where our DFT code's match a calculation with all the electrons."}, "notes": ["A Bader charge is not an oxidation state: in a salt it's usually smaller, and in an alloy it also counts how the atoms share the space.", "Our own script averages the atoms' charges, and gives any maximum of the density on a bond between two like atoms of a non-metal or metalloid to those atoms.", "Electrons between the atoms, as in an electride, count as an atom's unless the density has a maximum there.", "The values leave out spin–orbit coupling."], "values": {"mean_charges_e": {"Ta": 1.18, "Nb": 1.12, "Ni": -0.94, "P": -1.36}, "mean_basin_volumes_Å3": {"Ta": 14.4, "Nb": 13.9, "Ni": 13.1, "P": 16.0}}, "structure": {"cell": {"a": 4.994, "b": 3.494, "c": 7.003, "beta": 110.05}, "sites": [["Ta", "2e", 0.1963, 0.25, 0.4243], ["Nb", "2e", 0.1905, 0.25, 0.9255], ["Ni", "2e", 0.641, 0.25, 0.2863], ["P", "2e", 0.6395, 0.25, 0.7844]], "relaxed_in": "r²SCAN", "starting_structure": "a calculated one from the Open Quantum Materials Database"}, "ground_state": {"method": "r²SCAN", "program": "our DFT code", "energy_above_hull_meV_per_atom": 15, "magnetic_order": "none"}, "run_times": {"this_property": ["Our DFT code, r²SCAN single point with Bader charges (8 atoms, 756 k-points): 13 s on 16 vCPUs (AMD EPYC)."]}}